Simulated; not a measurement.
{"formula": "Sr4Pd2Ag5", "space_group": "P2/m", "property": "electric field gradients and quadrupole couplings", "method": {"name": "r²SCAN", "program": "our DFT code", "known_error": "In our tests on 74 crystals, 83 quadrupole couplings of various elements lay typically 10% from the measured ones, and within 25% four times in five, though small ones can be far off."}, "notes": ["The gradients are for atoms at rest. Vzz is the tensor's principal value of largest size. A coupling is the size of eQVzz/h, for the isotope's tabulated quadrupole moment Q (Stone, IAEA, INDC(NDS)-0833, 2021). A site's number counts its element's sites in the structure's order.", "The gradient at Pd is what is left of large parts that cancel. In our repeats of gradients over 0.3 × 10²¹ V/m² that passed our other checks, our DFT code's and VASP's sizes differed by over a quarter at 3 of 36 sites of Pd and 12 of 55 of Pt."], "caution": "Some of these results are doubtful; see the notes after them.", "structure": {"cell": {"a": 7.445, "b": 4.399, "c": 8.682, "beta": 91.99}, "sites": [["Sr", "2m", 0.264, 0, 0.5999], ["Sr", "2m", 0.277, 0, 0.1383], ["Pd", "2n", 0.4155, 0.5, 0.362], ["Ag", "1b", 0, 0.5, 0], ["Ag", "2n", 0.0448, 0.5, 0.3371], ["Ag", "2n", 0.3531, 0.5, 0.8752]], "relaxed_in": "r²SCAN", "starting_structure": "a calculated one from the Alexandria database"}, "values": {"sites": {"Sr1": {"Vzz_1e21_V_per_m2": -4.35, "asymmetry": 0.41, "isotope": "87Sr", "quadrupole_coupling_size_MHz": 32.1, "highest_NQR_line_MHz": 5.28}, "Sr2": {"Vzz_1e21_V_per_m2": -5.41, "asymmetry": 0.33, "isotope": "87Sr", "quadrupole_coupling_size_MHz": 39.9, "highest_NQR_line_MHz": 6.58}, "Pd": {"Vzz_1e21_V_per_m2": 11.0, "asymmetry": 0.17, "Vzz_axis": "along b", "isotope": "105Pd", "quadrupole_coupling_size_MHz": 176, "highest_NQR_line_MHz": 52.5}, "Ag1": {"Vzz_1e21_V_per_m2": -13.9, "asymmetry": 0.66}, "Ag2": {"Vzz_1e21_V_per_m2": 10.4, "asymmetry": 0.62}, "Ag3": {"Vzz_1e21_V_per_m2": 11.4, "asymmetry": 0.91}}}, "ground_state": {"method": "r²SCAN", "program": "our DFT code", "energy_above_hull_meV_per_atom": 62, "magnetic_order": "none"}, "notes_on_the_results": {"notes": ["By Löwdin's projections, Pd's d orbitals hold 9.48 electrons, and dxy + dx²−y² − (dxz + dyz)/2 − dz² is 0.00, with z along the axis of Vzz. These counts move charge from anions to cations, so they compare only between sites with like neighbours, and to about 0.03 electron. A positive imbalance makes Vzz more positive, but uneven p orbitals, which aren't counted, often outweigh it.", "At Sr1, Sr2, Ag1, Ag2 and Ag3, a coarser mesh of k-points may change the gradient by up to a quarter, or by 0.04 × 10²¹ V/m² where it is small.", "Where the asymmetry is near 1, Vzz's sign and axis say little."]}, "run_times": {"this_property": ["Our DFT code, r²SCAN single point with electric field gradients, 2 runs (11 atoms): 16 s (320 k-points) and 26 s (672 k-points) on 16 vCPUs (AMD EPYC).", "Our DFT code, r²SCAN single point (11 atoms, 320 k-points): 24 s on 16 vCPUs (AMD EPYC).", "Together these used 18 vCPU-minutes."]}}